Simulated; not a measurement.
{"formula": "Ca2GaIrO6", "space_group": "C2/m", "property": "refractive index and optical absorption", "method": {"name": "r²SCAN by independent particles, moved to HSE06's gap, without excitons, local fields, phonons or spin–orbit coupling", "program": "dft", "known_error": "In our test on PbTe, whose gap spin–orbit coupling nearly closes, this method falsely made it a solar cell of 28% efficiency."}, "notes": ["Spin–orbit coupling, which is left out, may change the gap and this spectrum.", "The onsets share the error of HSE06's gap. In our one test on a magnet of a 4d or 5d metal HSE06's gap was about 2 eV wider than the measured one, and in 44 magnetic insulators of 3d metals it missed by 0.7 eV on average.", "The remaining notes are on the crystal's structure and ground state.", "The ground state's two gaps alone don't show whether spin–orbit coupling has inverted the bands.", "With spin–orbit coupling a gap in r²SCAN is usually too narrow, unless the bands are inverted, so it needn't be nearer the real one than the gap without.", "The magnetic orders were compared without spin–orbit coupling, which is strong on Ir, and can change which is lowest.", "r²SCAN can choose the wrong magnetic order, or give one to a crystal that really has none."], "caution": "Some of these results are doubtful; see the notes after them.", "structure": {"cell": {"a": 9.365, "b": 5.405, "c": 5.454, "beta": 125.33}, "sites": [["Ca", "4i", 0.2504, 0, 0.7369], ["Ga", "2a", 0, 0, 0], ["Ir", "2d", 0, 0.5, 0.5], ["O", "4i", 0.2487, 0, 0.1538], ["O", "8j", 0.0527, 0.2487, 0.3057]], "relaxed_in": "r²SCAN", "starting_structure": "a calculated one, made by putting other elements into a structure from the Materials Project or the Crystallography Open Database and relaxing it with the learned potential PET-OMat"}, "values": {"refractive_index_at_long_wavelengths": 2.72, "electronic_permittivity": 7.42, "refractive_index_at_589_nm": 2.04, "refractive_index_at_589_nm_by_polarisation": {"at 39° from c": 1.62, "at 24° from a": 1.85, "at 37° from b": 2.72}, "birefringence_at_long_wavelengths": 0.327, "birefringence_at_589_nm": 1.092, "abbe_number": null, "onset_of_direct_absorption_at_1_per_μm_eV": 1.44, "onset_above_band_gap_eV": 0.12, "onset_of_direct_absorption_at_10_per_μm_eV": 1.52, "direct_absorption_at_589_nm_per_μm": 22, "efficiency_of_an_ideal_solar_cell_0.5_μm_thick_by_direct_absorption_percent": 27.7}, "ground_state": {"method": "r²SCAN", "program": "dft", "energy_above_hull_meV_per_atom": 51, "magnetic_order": "antiferromagnetic"}, "notes_on_the_results": {"notes": ["Spin–orbit coupling takes much of r²SCAN's gap, so this spectrum, which lacks it, may be far from the real one.", "Every transition is moved up by 1.21 eV, which makes the least direct gap 1.44 eV, as in HSE06. The band gap in HSE06 is 1.32 eV, and without phonons nothing is absorbed between the two.", "The transition across r²SCAN's least direct gap is weak: its Kane energy 2|p|²/m is 0.03 eV, as a mean over polarisations. No transition at that point up to 3.0 eV higher has a mean Kane energy of 1 eV. But absorption is strong just above that gap, so the transition across the least direct gap doesn't describe the edge.", "Some polarisation reaches 1 per μm at 1.44 eV, and at 1.52 eV all of them do, a spread of 0.08 eV. The first polarisation lies at 57° from c and the last at 25° from b, 88° apart.", "Up to 8 eV, the mean ε₂, smoothed by 0.1 eV, has peaks of 10 at 1.6 eV, 9.1 at 2.5 eV and 4.6 at 3.7 eV.", "Light of 589 nm lies above the direct gap, so the index there is the real part of a complex one, which we haven't tested and which can change fast with the wavelength. The mean index doesn't rise from 656 nm to 486, where it is 2.32 and 1.74, so it has no Abbe number.", "Sunlight (AM1.5G) offers 35.5 mA/cm² above the band gap of 1.32 eV, of which a film 500 nm thick on a mirror, with no reflection at its front, absorbs 29.6 by direct transitions. With only the radiative loss of a perfect absorber with that gap, a film's efficiency would be 27.7%. That is as uncertain as the absorption near the edge.", "The shift exceeds the gap that it corrects, so the strength of the absorption near the edge is uncertain. Where that absorption is strong, the index is uncertain too, even at long wavelengths. In a magnet one shift for all transitions is crude, and those within an ion's own shell, which colour many such crystals, are missing. Its magnetic order, with its orbitals, has less symmetry than the given structure, and so adds to any difference between polarisations. Domains, or warmth, would average that part out. If p, d or f levels of Ir form a band edge, spin–orbit coupling mixes them, which can brighten a weak or forbidden transition, though not one that parity forbids, and can shrink the spread between polarisations.", "HSE06 can hold up moments and open a false gap in a compound of a 4d or 5d metal that is really a metal, as many ruthenates and molybdates are.", "The remaining notes are on the crystal's structure and ground state.", "In its magnetic order, a distortion strains the crystal by up to 0.6% and shifts atoms by up to 0.03 Å, which is averaged out in the structure that is given.", "Without a U, the gap in r²SCAN of a compound with moments on an open d shell can be several times too narrow.", "By the formula's charges, its Ir has four 5d electrons, and in an octahedron spin–orbit coupling usually leaves such an ion with no moment (J = 0). So the real crystal may well have no moments on Ir, and no order of them. In our tests K₂OsBr₆ and Ba₂YIrO₆ kept their moments even with the coupling, though both are really non-magnetic (Warzanowski et al., doi:10.1103/PhysRevB.108.125120, 2023; and Hammerath et al., arXiv:1707.06027, 2017)."]}, "run_times": {"this_property": ["HSE06 single point with band energies (20 atoms, 32 k-points, bands at 4 k-points, spin-polarised): 76 s on 16 vCPUs (AMD EPYC).", "r²SCAN single point with independent-particle optics, 2 runs (20 atoms, 500 k-points, spin-polarised): 1.9 min (1 k-point for the optics, 53 empty bands) and 51 min (83 empty bands, k·p interpolation between the k-points) on 16 vCPUs (AMD EPYC).", "Together these used 15 vCPU-hours."]}}